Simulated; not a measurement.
{"formula": "Sr6Ni5O15", "space_group": "R32", "property": "magnetic ground state among collinear orders", "method": {"name": "r²SCAN+U (U = 2.4 eV on Ni)", "program": "dft", "known_error": "On oxides and halides with a U in our tests, it told rightly whether a magnet has a net moment or is an antiferromagnet in 158 of 184, missed measured ordered moments by 0.3 μB on average, and gave an order to 10 of 11 that really have none. Its competing phases and elements may have used one too. Put on one zero, their energies agreed within 0.13 meV per atom in nine of ten, but about one magnetic run in fifty ended in another state."}, "notes": ["The moments are spins alone, and a site's is that within a sphere whose radius is about 0.4 of its atom's shortest bond.", "A label such as Ni1 counts that element's sites, in the structure's order.", "In our tests on oxides of divalent Mn or Ni, the gap in r²SCAN with a U was mostly too narrow, by up to 1.8 eV."], "caution": "Some of these results are doubtful; see the notes after them.", "structure": {"cell": {"a": 9.435, "c": 12.535}, "sites": [["Sr", "9d", 0.3534, 0, 0], ["Sr", "9e", 0.6648, 0, 0.5], ["Ni", "3a", 0, 0, 0], ["Ni", "6c", 0, 0, 0.2091], ["Ni", "6c", 0, 0, 0.4046], ["O", "9e", 0.1507, 0, 0.5], ["O", "18f", 0.0101, 0.8508, 0.6872], ["O", "18f", 0.0193, 0.1643, 0.1232]], "relaxed_in": "r²SCAN+U (U = 2.4 eV on Ni)", "starting_structure": "a guess, made by putting other elements into another crystal's structure, and relaxing or resizing it with learned potentials"}, "values": {"magnetic_order": "ferromagnetic", "kind_of_order_is_decided_in_this_method": false, "net_moment_μB_per_formula_unit": 2.0, "magnetisation_T": 0.072, "site_moments_μB": {"Ni1": 1.68, "O3": 0.05}, "list_of_orders": [{"order": "spins opposed in all of the Ni1–Ni1 pairs at 6.87 Å", "energy_meV_per_magnetic_atom": -0.7}, {"order": "spins opposed in 2/3 of the Ni1–Ni1 pairs at 6.87 Å", "energy_meV_per_magnetic_atom": -0.5}, {"order": "spins opposed in 1/3 of the Ni1–Ni1 pairs at 6.87 Å", "energy_meV_per_magnetic_atom": -0.2}, {"order": "parallel spins", "energy_meV_per_magnetic_atom": 0}]}, "ground_state": {"method": "r²SCAN+U", "program": "dft", "energy_above_hull_meV_per_atom": 9}, "notes_on_the_results": {"notes": ["By their coarse meshes of k-points, the list's energies can be several meV off.", "The lowest orders that were compared lie within 1 meV per magnetic atom of each other, so in this method the crystal would order only below about 10 K, if at all, unless other pairs of spins couple more strongly.", "The magnetic order is undecided, since the lowest states are too close to rank with confidence. One of them has opposed spins and no net moment, and the values are for another.", "No state is clearly lower than this one, of those found from five collinear starts. The list's distances and energies, per magnetic atom, are from rougher runs with fewer k-points, on the structure relaxed from parallel spins. With the full k-points, and relaxed only where that promised a gain, the best other state lies 0.7 meV per magnetic atom lower. That is so slight that parallel spins are shown by convention. The gap depends on the order: in r²SCAN+U and on the same k-points, another state, with opposed spins and no net moment, has a gap that is 0.07 eV wider. The list leaves out the state without moments, which lies at +2190. The atoms that count as magnetic here are 1/5 of the Ni.", "The electrons with a U may settle in several states, and this is the lowest that a search found in this cell."]}}